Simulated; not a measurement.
{"formula": "LaYSc6", "space_group": "P-6m2", "property": "magnetic moments under pressure", "method": {"name": "r²SCAN, from cells of slightly less and more volume with the shape and atoms relaxed, at 0 K", "program": "dft", "known_error": "In our tests of r²SCAN on three strongly magnetic metals, the net moment's fall with pressure was within 12% of the measured one in two of them, but three times too small in YFe₂, and in 29 crystals whose d ln m/d ln V was 1 or more, another meta-GGA found no magnetic order in half, and typically differed by a factor of two in the rest."}, "notes": ["The remaining notes are on the crystal's structure and ground state.", "r²SCAN can give a metal moments that are too large, or that the real one lacks, and can choose the wrong order."], "values": {"log_moment_slope_with_log_volume": 1.26, "hydrostatic_bulk_modulus_GPa": 46.4}, "structure": {"cell": {"a": 6.839, "c": 5.438}, "sites": [["La", "1a", 0, 0, 0], ["Y", "1d", "1/3", "2/3", 0.5], ["Sc", "3j", 0.5047, 0.4953, 0], ["Sc", "3k", 0.8281, 0.1719, 0.5]], "relaxed_in": "r²SCAN", "starting_structure": "a calculated one from the Alexandria database"}, "ground_state": {"method": "r²SCAN", "program": "dft", "energy_above_hull_meV_per_atom": 53, "magnetic_order": "ferromagnetic"}, "notes_on_the_results": {"notes": ["With 2% less and more volume (steps of 0.02 in ln V), and the shape and atoms relaxed, in the same magnetic order, the pressure changes by +0.96 and −0.90 GPa, which is a bulk modulus of 46.4 GPa. Each 1% of volume changes a by 0.34% and c by 0.32%.", "The integral of the spin density's size, which is 0.56 μB per atom, changes by −2.50% when squeezed and by +2.54% when stretched, so d ln m/d ln V is 1.26. The net moment changes by −0.114 and +0.113 μB per formula unit."]}, "run_times": {"this_property": ["r²SCAN relaxation in a fixed cell, 5 runs (8 atoms, 576 k-points, spin-polarised): from 21 s (1 step) to 44 s (3 steps) on 16 vCPUs, summing to 2.9 min."]}}